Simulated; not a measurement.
{"material": "amorphous Ta₀.₆Ti₀.₄O₂.₃ on monolayer MoTe₂", "family": "amorphous insulators on monolayer channels", "design": {"channel": "MoTe2", "host": "Ta", "guest": "Ti", "share": 0.4, "nitrogen": 0}, "what": "one cell of amorphous Ta₀.₆Ti₀.₄O₂.₃", "formula": "Ta18Ti12O69", "method": "Quenched from the melt with the learned potential PET-MAD, which also gave the vibrations, and relaxed with its cell in r²SCAN (our DFT code). The gap with vibrations is from one snapshot, so its difference from the gap at rest is noisy. A gap is at Γ. It passes over one filled level for every 20 anions, and up to as many empty ones that are spread over fewer than ten atoms. The optical permittivity is from r²SCAN in VASP.", "check_against_measurements": {"summary": "This method failed its check, against 20 barriers for holes by photoemission on MoS₂ and WS₂ of one or more layers. A change of insulator was 1.31 eV off (root mean square), where 0.5 was allowed and predicting no change gives 1.28. The values were 1.0 eV off, and the worst, one each of TiO₂ and ZnO, 2.5 eV. Three changes of channel on silica were 0.95 eV off, against 0.57. Six conduction edges by internal photoemission were from 0.4 eV too low to 1.4 eV too high. These figures are from before hydrogen was tethered to the anions in the melt. The channel's gap, which the barrier for electrons subtracts, is unchecked, as are the density, the permittivity and the bonds.", "properties": {}}, "caveats": ["By our own rule, a cell is partly crystallised if its cations' strongest Bragg peak is over half a perfect crystal's. Glassy ones have 0.15 to 0.4 of it, and some lie between.", "The hybrid's gaps of these glasses can miss those of real films by about 2 eV either way. Silica's is 9.9 eV against a measured 8.9 (Afanas'ev and Stesmans, 2000)."], "quench_ps": 14.7, "partly_crystallised": false, "density_g_cm3": 5.703, "optical_permittivity_zz": 4.282, "gap_ev": {"r2scan": 3.619, "hse06": 4.776, "dielectric_dependent_pbe0": 5.385, "dielectric_dependent_pbe0_with_vibrations": 5.084}, "cations": {"Ta": {"anions_around": 5.833, "median_bond_angstrom": 1.975}, "Ti": {"anions_around": 5.25, "median_bond_angstrom": 1.905}}, "largest_force_left_ev_angstrom": 0.026, "structure_from_learned_potential": {"lattice_angstrom": [[11.282, 0.0, 0.0], [0.0, 11.282, 0.0], [0.0, 0.0, 11.282]], "sites_fractional": [["Ta", 0.2481, 0.4007, 0.2724], ["O", 0.2993, 0.7114, 0.1887], ["O", 0.0774, 0.3291, 0.836], ["O", 0.4099, 0.9074, 0.0715], ["Ta", 0.2405, 0.1736, 0.4746], ["Ti", 0.6606, 0.1296, 0.9978], ["Ti", 0.8004, 0.8831, 0.6115], ["Ta", 0.2242, 0.727, 0.8056], ["O", 0.9585, 0.9807, 0.9218], ["O", 0.1782, 0.8599, 0.6889], ["O", 0.0867, 0.7775, 0.0751], ["Ti", 0.8973, 0.2239, 0.4813], ["O", 0.0651, 0.7695, 0.8499], ["O", 0.8522, 0.7684, 0.9468], ["O", 0.3214, 0.4485, 0.0635], ["Ti", 0.6996, 0.4135, 0.4322], ["Ti", 0.3826, 0.5972, 0.0679], ["O", 0.2894, 0.6909, 0.9615], ["Ta", 0.0246, 0.4828, 0.7908], ["O", 0.9214, 0.377, 0.4253], ["O", 0.2072, 0.9657, 0.1775], ["O", 0.9012, 0.2136, 0.6697], ["O", 0.0521, 0.1087, 0.1071], ["O", 0.7278, 0.7636, 0.2845], ["O", 0.2224, 0.3422, 0.4233], ["Ta", 0.6224, 0.4959, 0.9164], ["O", 0.3504, 0.5515, 0.3587], ["O", 0.3237, 0.1732, 0.0554], ["Ti", 0.775, 0.5968, 0.687], ["Ta", 0.0725, 0.2279, 0.6989], ["Ta", 0.9181, 0.0241, 0.0753], ["O", 0.0657, 0.1837, 0.5178], ["O", 0.4167, 0.3616, 0.2485], ["O", 0.9073, 0.9079, 0.1921], ["Ta", 0.3204, 0.8756, 0.5855], ["Ta", 0.5726, 0.0863, 0.5303], ["O", 0.5546, 0.3465, 0.987], ["Ta", 0.4202, 0.9594, 0.9164], ["O", 0.4081, 0.1815, 0.5336], ["O", 0.3729, 0.2988, 0.8441], ["Ta", 0.9689, 0.5206, 0.51], ["O", 0.5163, 0.0983, 0.9215], ["O", 0.7205, 0.5137, 0.0477], ["O", 0.4819, 0.5742, 0.9375], ["O", 0.7339, 0.267, 0.5409], ["O", 0.7349, 0.2095, 0.8615], ["Ti", 0.4905, 0.4873, 0.318], ["O", 0.602, 0.1071, 0.3723], ["O", 0.5942, 0.1557, 0.1385], ["O", 0.6341, 0.4198, 0.7595], ["O", 0.5473, 0.4154, 0.4603], ["O", 0.7198, 0.9732, 0.9943], ["Ti", 0.3995, 0.3099, 0.0047], ["O", 0.7319, 0.8828, 0.7635], ["O", 0.7066, 0.3191, 0.2944], ["Ti", 0.0458, 0.9267, 0.7898], ["Ta", 0.2022, 0.6691, 0.351], ["O", 0.1023, 0.0847, 0.7674], ["O", 0.3628, 0.7588, 0.7075], ["O", 0.715, 0.0172, 0.5722], ["O", 0.0432, 0.4046, 0.628], ["O", 0.0746, 0.7662, 0.3182], ["O", 0.5251, 0.8476, 0.8682], ["O", 0.8752, 0.656, 0.1583], ["O", 0.9425, 0.9191, 0.6738], ["O", 0.172, 0.5733, 0.7663], ["Ti", 0.9653, 0.6876, 0.0214], ["O", 0.2424, 0.2453, 0.6525], ["Ta", 0.6975, 0.8232, 0.9121], ["Ta", 0.7475, 0.2951, 0.7238], ["O", 0.9439, 0.6032, 0.6714], ["Ta", 0.3981, 0.1945, 0.7169], ["O", 0.9033, 0.6312, 0.4053], ["Ta", 0.8937, 0.7845, 0.319], ["O", 0.853, 0.4219, 0.7794], ["O", 0.8084, 0.1482, 0.108], ["O", 0.3634, 0.0405, 0.7557], ["Ti", 0.7092, 0.1707, 0.2581], ["O", 0.5673, 0.1902, 0.6818], ["O", 0.995, 0.549, 0.9415], ["Ti", 0.2066, 0.135, 0.1613], ["O", 0.1619, 0.2939, 0.1849], ["O", 0.1213, 0.5863, 0.4765], ["O", 0.8506, 0.1393, 0.3615], ["O", 0.475, 0.951, 0.5516], ["O", 0.8702, 0.8718, 0.4516], ["O", 0.6394, 0.7406, 0.0578], ["O", 0.6936, 0.6371, 0.8308], ["Ta", 0.6969, 0.6381, 0.1747], ["O", 0.2639, 0.1355, 0.3179], ["O", 0.1526, 0.5362, 0.2495], ["Ta", 0.2441, 0.8384, 0.0862], ["O", 0.7465, 0.7244, 0.6049], ["O", 0.511, 0.5858, 0.1737], ["O", 0.2391, 0.0131, 0.5285], ["O", 0.2929, 0.7755, 0.4586], ["O", 0.6651, 0.5372, 0.318], ["O", 0.2508, 0.9022, 0.9141], ["O", 0.7793, 0.4944, 0.5585]]}, "structure_after_r2scan": {"lattice_angstrom": [[11.214, -0.236, 0.019], [-0.236, 11.429, 0.056], [0.019, 0.056, 11.217]], "sites_fractional": [["Ta", 0.2428, 0.403, 0.2685], ["O", 0.301, 0.7138, 0.1905], ["O", 0.0757, 0.3316, 0.8406], ["O", 0.4164, 0.9055, 0.0658], ["Ta", 0.2397, 0.1757, 0.4772], ["Ti", 0.6678, 0.1213, 0.9984], ["Ti", 0.8012, 0.8834, 0.6038], ["Ta", 0.2197, 0.732, 0.8067], ["O", 0.9611, 0.9726, 0.9213], ["O", 0.1748, 0.8619, 0.6874], ["O", 0.089, 0.777, 0.0763], ["Ti", 0.897, 0.223, 0.4832], ["O", 0.0602, 0.7707, 0.849], ["O", 0.85, 0.7635, 0.9476], ["O", 0.3111, 0.4578, 0.0685], ["Ti", 0.7, 0.41, 0.4278], ["Ti", 0.3827, 0.6021, 0.0649], ["O", 0.2897, 0.6949, 0.9619], ["Ta", 0.0206, 0.4816, 0.7962], ["O", 0.9203, 0.3761, 0.4303], ["O", 0.2158, 0.9674, 0.1766], ["O", 0.8969, 0.2182, 0.6721], ["O", 0.0559, 0.1023, 0.1032], ["O", 0.7281, 0.7569, 0.2863], ["O", 0.2195, 0.3404, 0.4199], ["Ta", 0.6181, 0.4958, 0.9161], ["O", 0.3506, 0.5516, 0.3612], ["O", 0.3294, 0.1774, 0.0573], ["Ti", 0.7719, 0.5974, 0.683], ["Ta", 0.0712, 0.2327, 0.7024], ["Ta", 0.918, 0.0164, 0.0743], ["O", 0.0638, 0.185, 0.5225], ["O", 0.4128, 0.366, 0.2458], ["O", 0.9112, 0.9023, 0.1924], ["Ta", 0.3186, 0.8815, 0.5812], ["Ta", 0.5794, 0.0966, 0.5316], ["O", 0.5457, 0.3528, 0.9967], ["Ta", 0.4251, 0.9535, 0.9077], ["O", 0.4096, 0.1862, 0.5357], ["O", 0.3731, 0.3006, 0.8458], ["Ta", 0.9712, 0.5195, 0.5146], ["O", 0.5245, 0.0892, 0.9193], ["O", 0.7197, 0.5172, 0.0454], ["O", 0.4773, 0.5722, 0.933], ["O", 0.7267, 0.2574, 0.5391], ["O", 0.7354, 0.2116, 0.8657], ["Ti", 0.4884, 0.4868, 0.3209], ["O", 0.6024, 0.1115, 0.3709], ["O", 0.5996, 0.1545, 0.1358], ["O", 0.6304, 0.415, 0.7647], ["O", 0.5462, 0.4053, 0.4574], ["O", 0.7286, 0.9675, 0.9932], ["Ti", 0.3895, 0.3207, 0.0085], ["O", 0.7364, 0.8753, 0.7583], ["O", 0.7173, 0.3191, 0.2903], ["Ti", 0.0465, 0.9287, 0.7863], ["Ta", 0.206, 0.6686, 0.3484], ["O", 0.0979, 0.0903, 0.7698], ["O", 0.3602, 0.7717, 0.7084], ["O", 0.7141, 0.0146, 0.5689], ["O", 0.0448, 0.4071, 0.6321], ["O", 0.0785, 0.7616, 0.3174], ["O", 0.5285, 0.8436, 0.8633], ["O", 0.8754, 0.6564, 0.1604], ["O", 0.9432, 0.9255, 0.6678], ["O", 0.1686, 0.5786, 0.7681], ["Ti", 0.9658, 0.6878, 0.02], ["O", 0.2424, 0.2485, 0.6538], ["Ta", 0.6988, 0.8201, 0.9091], ["Ta", 0.7429, 0.2942, 0.7245], ["O", 0.943, 0.6005, 0.6724], ["Ta", 0.3977, 0.1991, 0.7184], ["O", 0.9034, 0.6278, 0.4092], ["Ta", 0.8977, 0.7766, 0.3189], ["O", 0.8511, 0.4202, 0.7837], ["O", 0.8146, 0.1409, 0.1091], ["O", 0.3605, 0.0464, 0.7583], ["Ti", 0.7147, 0.1719, 0.2563], ["O", 0.5702, 0.1932, 0.6876], ["O", 0.9948, 0.5495, 0.9461], ["Ti", 0.2088, 0.1342, 0.1616], ["O", 0.162, 0.2914, 0.1803], ["O", 0.1234, 0.5866, 0.4787], ["O", 0.8524, 0.1391, 0.3617], ["O", 0.4729, 0.9625, 0.5539], ["O", 0.8748, 0.8682, 0.4479], ["O", 0.6359, 0.7389, 0.0564], ["O", 0.6916, 0.6356, 0.8266], ["Ta", 0.6943, 0.6379, 0.1729], ["O", 0.2594, 0.1376, 0.3198], ["O", 0.1482, 0.5347, 0.2522], ["Ta", 0.248, 0.8408, 0.0878], ["O", 0.7485, 0.7213, 0.598], ["O", 0.5095, 0.5867, 0.1757], ["O", 0.2361, 0.0161, 0.5286], ["O", 0.2949, 0.78, 0.4553], ["O", 0.6652, 0.5318, 0.3166], ["O", 0.2499, 0.9016, 0.9145], ["O", 0.7743, 0.4851, 0.563]]}, "run_times": ["r²SCAN and HSE06 on the channel in our DFT code, 2 runs (3 to 12 atoms): 17 to 235 s each on 16 vCPUs (AMD EPYC, Intel Xeon).", "melt, quench and vibrations of the glass with PET-MAD, 6 runs (99 atoms): 1,526 to 2,087 s each on 4 vCPUs (AMD EPYC).", "r²SCAN relaxation of the glass in our DFT code, 6 runs (99 atoms): 142 to 1,364 s each on 16 vCPUs (AMD EPYC, Intel Xeon).", "levels of the glass in our DFT code, once with HSE06 and twice with dielectric-dependent PBE0, 6 runs (99 atoms): 264 to 452 s each on 16 vCPUs (AMD EPYC, Intel Xeon).", "melt and quench of the film with PET-MAD, 16 runs (144 atoms): 1,067 to 2,737 s each on 4 vCPUs (AMD EPYC, Intel Xeon).", "relaxation of the sheet on the film with PET-MAD and D3, 16 runs (180 atoms): 475 to 878 s each on 4 vCPUs (AMD EPYC).", "r²SCAN+rVV10 relaxation of the stack in our DFT code, 16 runs (180 atoms): 129 to 225 s each on 16 vCPUs (AMD EPYC, Intel Xeon)."]}